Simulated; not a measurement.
{"formula": "La2ScCu3Ge4", "space_group": "P-4m2", "property": "relaxed structure and formation energy", "method": {"name": "r²SCAN", "program": "dft", "known_error": "On alloys and other crystals with few anions or none in our tests, it missed measured formation enthalpies by 0.05 eV per atom and volumes by 1.5% on average. Its competing phases and elements may have used any of our builds. Put on one zero, their energies agreed within 0.13 meV per atom in nine of ten, but about one magnetic run in fifty ended in another state."}, "notes": ["A learned potential took the relaxation's first steps, and DFT finished it. No distortion of lower symmetry was looked for, except any that an order of spins or orbitals brings, so the crystal may be unstable against one.", "The hull is built from a list of measured and predicted phases of these elements, in the same method. Most of those were relaxed by a learned potential and then loosely by DFT, which in a few left the potential's cell as it was.", "In our tests the cohesive energies of 22 transition metals missed by 0.4 eV per atom on average, and a compound carries its elements' errors in proportion.", "A label such as Cu1 counts that element's sites, in the structure's order.", "The formation energy is relative to double hcp La, hcp Sc (ferromagnetic in r²SCAN, unlike the real metal; the moments lower that metal by about 40 meV per Sc atom), fcc Cu and diamond Ge.", "Our list of phases has no other structure of this formula, so none was compared."], "caution": "Some of these results are doubtful; see the notes after them.", "values": {"formation_energy_eV_per_atom": -0.654, "energy_above_hull_meV_per_atom": 76, "cohesive_energy_eV_per_atom": 4.56, "band_gap_eV": 0.0, "states_at_fermi_level_per_eV_per_atom": 0.14, "unenhanced_sommerfeld_coefficient_mJ_per_K2_per_mol_of_atoms": 0.34, "density_g_per_cm3": 6.85, "volume_Å3_per_atom": 19.5, "magnetic_order": "none", "dimensions_of_bonding": 3, "is_polar": false, "nearest_neighbours_Å": {"Cu–Ge": 2.46, "Sc–Ge": 2.67, "La–Ge": 3.26}, "neighbours": {"La": "8 Ge (4 at 3.26 and 4 at 3.29 Å), 6 Cu (4 at 3.27 and 2 at 3.56 Å) and 2 Sc at 3.56 Å", "Sc": "4 Ge at 2.67 Å, 4 Cu at 3.04 Å and 4 La at 3.56 Å", "Cu1": "4 Ge at 2.67 Å, 4 Sc at 3.04 Å and 4 La at 3.56 Å", "Cu2": "5 Ge (1 at 2.46 and 4 at 2.48 Å) and 4 La at 3.27 Å", "Ge1 and Ge2": "4 Cu at 2.48 Å, 4 Ge at 3.04 Å and 4 La at 3.26 Å", "Ge3": "3 Cu (1 at 2.46 and 2 at 2.67 Å), 2 Sc at 2.67 Å and 4 La at 3.29 Å"}, "shortest_distances_of_other_pairs_Å": {"Cu–Cu": 3.93}, "lowest_mixture_of_other_formulas": [{"formula": "La3Cu2Ge4", "space_group": "C2/m", "share_of_atoms": 0.45, "formation_energy_eV_per_atom": -0.818, "structure_is_from": "Alexandria"}, {"formula": "ScCuGe", "space_group": "P-62m", "share_of_atoms": 0.3, "formation_energy_eV_per_atom": -0.706, "structure_is_from": "the Materials Project"}, {"formula": "LaCu2Ge2", "space_group": "I4/mmm", "share_of_atoms": 0.25, "formation_energy_eV_per_atom": -0.601, "structure_is_from": "the Materials Project"}], "energy_above_that_mixture_meV_per_atom": 76}, "structure": {"cell": {"a": 4.293, "c": 10.581}, "sites": [["La", "2g", 0, 0.5, 0.2684], ["Sc", "1a", 0, 0, 0], ["Cu", "1b", 0.5, 0.5, 0], ["Cu", "2g", 0, 0.5, 0.6179], ["Ge", "1c", 0.5, 0.5, 0.5], ["Ge", "1d", 0, 0, 0.5], ["Ge", "2g", 0, 0.5, 0.8506]], "relaxed_in": "r²SCAN", "before_relaxation": {"source": "a calculated one from the Alexandria database", "space_group": "P-4m2", "cell": {"a": 4.321, "c": 10.607}, "sites": [["La", "2g", 0, 0.5, 0.2673], ["Sc", "1a", 0, 0, 0], ["Cu", "1b", 0.5, 0.5, 0], ["Cu", "2g", 0, 0.5, 0.6192], ["Ge", "1c", 0.5, 0.5, 0.5], ["Ge", "1d", 0, 0, 0.5], ["Ge", "2g", 0, 0.5, 0.8507]]}}, "notes_on_the_results": {"notes": ["The states at the Fermi level are averaged over about 0.1 eV. Its bands overlap so little that this average may be what gives it most of them, so they and the Sommerfeld coefficient are only rough.", "No lower state came from starting with parallel spins.", "It has no gap, as the valence and conduction bands overlap, by at least 0.16 eV.", "Its bands, in r²SCAN, touch or overlap only slightly, and that functional can close a real gap."]}, "run_times": {"relaxation_and_ground_state": ["The learned potential PET-MAD, first guess at the structure, which DFT may not use (10 atoms): 13 s on 4 vCPUs (AMD EPYC).", "r²SCAN single point, 5 runs (10 atoms): from 15 s (64 k-points, spin-polarised) to 40 s (432 k-points) on 4 vCPUs, summing to 2.2 min.", "r²SCAN relaxation (10 atoms, 196 k-points, 5 steps): 34 s on 4 vCPUs (AMD EPYC).", "r²SCAN single point with band energies, 2 runs (10 atoms, 256 k-points): 15 s (bands at 115 k-points) and 31 s (bands at 358 k-points) on 16 vCPUs (AMD EPYC).", "r²SCAN single point with band energies, 2 runs (10 atoms, 256 k-points): 38 s (bands at 37 k-points) and 46 s (bands at 66 k-points) on 4 vCPUs (AMD EPYC).", "Together these used 30 vCPU-minutes."]}}